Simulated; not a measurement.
{"formula": "KIO2Cl2", "space_group": "Cmcm", "property": "electric field gradients and quadrupole couplings", "method": {"name": "r²SCAN+rVV10", "program": "dft", "known_error": "In our tests on 74 crystals, 83 quadrupole couplings of various elements lay typically 10% from the measured ones, and within 25% four times in five, though small ones can be far off."}, "notes": ["The gradients are for atoms at rest. Vzz is the tensor's principal value of largest size. A coupling is the size of eQVzz/h, for the isotope's tabulated quadrupole moment Q (Stone, IAEA, INDC(NDS)-0833, 2021).", "Spin–orbit coupling is left out, which can move the gradients at and beside I. In our tests it moved some heavy elements' by next to nothing, and Bi's in Bi₂Se₃ by over half.", "The remaining notes are on the crystal's structure and ground state.", "The gap of a halide in r²SCAN+rVV10 is typically 25 to 35% too narrow, by our tests."], "values": {"sites": {"K": {"Vzz_1e21_V_per_m2": 3.24, "asymmetry": 0.51, "isotope": "39K", "quadrupole_coupling_size_MHz": 4.72, "highest_NQR_line_MHz": 2.46}, "I": {"Vzz_1e21_V_per_m2": -53.7, "asymmetry": 0.45, "isotope": "127I", "quadrupole_coupling_size_MHz": 893, "highest_NQR_line_MHz": 258}, "Cl": {"Vzz_1e21_V_per_m2": 18.7, "asymmetry": 0.03, "Vzz_axis": "along a (towards a neighbouring I)", "isotope": "35Cl", "quadrupole_coupling_size_MHz": 36.9, "highest_NQR_line_MHz": 18.5}, "O": {"Vzz_1e21_V_per_m2": 15.7, "asymmetry": 0.07, "isotope": "17O", "quadrupole_coupling_size_MHz": 9.74, "highest_NQR_line_MHz": 2.92}}}, "structure": {"cell": {"a": 9.764, "b": 7.912, "c": 7.811}, "sites": [["K", "4a", 0, 0, 0], ["I", "4c", 0, 0.4658, 0.25], ["Cl", "8g", 0.2403, 0.9947, 0.25], ["O", "8f", 0, 0.3252, 0.0714]], "relaxed_in": "r²SCAN+rVV10", "starting_structure": "a calculated one from the Open Quantum Materials Database"}, "ground_state": {"method": "r²SCAN+rVV10", "program": "dft", "energy_above_hull_meV_per_atom": 56, "magnetic_order": "none"}, "notes_on_the_results": {"notes": ["Among the atoms of Cl, Vzz lies along 2 different directions.", "By Löwdin's projections, Cl's p orbital along the axis of Vzz holds 1.62 electrons, and the two across it 1.96 each on average. These counts move charge from anions to cations, so they compare only between sites with like neighbours, and to about 0.03 electron. In our tests such counts followed large changes of a gradient, but not always those of about 10%."]}, "run_times": {"this_property": ["r²SCAN+rVV10 single point with electric field gradients (12 atoms, 128 k-points): 38 s on 4 vCPUs (Intel Xeon).", "r²SCAN+rVV10 single point (12 atoms, 128 k-points): 57 s on 4 vCPUs (Intel Xeon).", "Together these used 6.3 vCPU-minutes."]}}